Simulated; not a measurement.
{"formula": "MgGaAlSe4", "space_group": "I-4", "property": "infrared spectrum", "method": {"name": "r²SCAN+rVV10, from the harmonic vibrations at Γ and the Born charges, with the response to a field in r²SCAN", "program": "dft", "known_error": "In our tests of r²SCAN on 200 measured infrared and Raman lines of 41 crystals, half of the frequencies were within 1.6% and nine in ten within 7%, soft ones worst, but no intensity was compared with a measurement."}, "notes": ["By symmetry, the optical modes are 3A, seen in Raman spectra alone; and 5B + 5E, seen in both Raman and infrared spectra.", "Only a few kinds of bond are examined in naming a mode's motion, so it may also stretch others.", "The lines are at their harmonic, transverse frequencies. Stability away from Γ wasn't calculated. Intensities are areas, averaged over directions and for a mole of the formula as it's written. A relative one has the largest as 100, and is null where symmetry forbids the line. Brackets give the direction of the field that is absorbed. Only the main shares of the kinetic energy are given.", "The remaining notes are on the crystal's structure and ground state.", "The gap in r²SCAN+rVV10 is typically 20 to 30% too narrow, by our tests."], "caution": "Some of these results are doubtful; see the notes after them.", "structure": {"cell": {"a": 5.734, "c": 10.713}, "sites": [["Mg", "2a", 0, 0, 0], ["Ga", "2c", 0, 0.5, 0.25], ["Al", "2b", 0, 0, 0.5], ["Se", "8g", 0.2318, 0.2414, 0.6338]], "relaxed_in": "r²SCAN+rVV10", "starting_structure": "a calculated one from the Open Quantum Materials Database"}, "values": {"infrared_active_lines": 10, "strongest_line_cm-1": 350, "its_intensity_km_per_mol": 517, "total_intensity_km_per_mol": 1986, "highest_polar_longitudinal_frequency_cm-1": 398, "lines": [{"frequency_cm-1": 83, "symmetry": "E (⊥ c)", "relative_intensity": 2, "raman_active": true, "kinetic_energy": "Se 82%"}, {"frequency_cm-1": 114, "symmetry": "B (∥ c)", "relative_intensity": 4, "raman_active": true, "kinetic_energy": "Se 66%, Ga 19%"}, {"frequency_cm-1": 118, "symmetry": "E (⊥ c)", "relative_intensity": 0, "raman_active": true, "kinetic_energy": "Se 68%, Ga 20%"}, {"frequency_cm-1": 123, "symmetry": "B (∥ c)", "relative_intensity": 5, "raman_active": true, "kinetic_energy": "Se 67%, Ga 15%"}, {"frequency_cm-1": 132, "symmetry": "A", "relative_intensity": null, "raman_active": true, "kinetic_energy": "Se 100%"}, {"frequency_cm-1": 182, "symmetry": "A", "relative_intensity": null, "raman_active": true, "kinetic_energy": "Se 100%"}, {"frequency_cm-1": 209, "symmetry": "A", "relative_intensity": null, "raman_active": true, "kinetic_energy": "Se 100%"}, {"frequency_cm-1": 225, "symmetry": "B (∥ c)", "relative_intensity": 38, "raman_active": true, "kinetic_energy": "Se 52%, Ga 48%", "motion": "stretches Ga–Se"}, {"frequency_cm-1": 249, "symmetry": "E (⊥ c)", "relative_intensity": 55, "raman_active": true, "kinetic_energy": "Ga 56%, Se 43%", "motion": "stretches Ga–Se"}, {"frequency_cm-1": 280, "symmetry": "E (⊥ c)", "relative_intensity": 96, "raman_active": true, "kinetic_energy": "Mg 81%, Se 18%"}, {"frequency_cm-1": 284, "symmetry": "B (∥ c)", "relative_intensity": 14, "raman_active": true, "kinetic_energy": "Mg 69%, Se 29%"}, {"frequency_cm-1": 350, "symmetry": "E (⊥ c)", "relative_intensity": 100, "raman_active": true, "kinetic_energy": "Al 81%, Se 16%", "motion": "stretches Al–Se"}, {"frequency_cm-1": 369, "symmetry": "B (∥ c)", "relative_intensity": 71, "raman_active": true, "kinetic_energy": "Al 81%", "motion": "stretches Al–Se"}]}, "ground_state": {"method": "r²SCAN+rVV10", "program": "dft", "energy_above_hull_meV_per_atom": 1, "magnetic_order": "none"}, "notes_on_the_results": {"notes": ["The second strongest line, at 280 cm⁻¹, is 96% as strong as the strongest, so a small error could make them change places.", "The Born charges, as means over directions and each element's atoms, are 2.00 for Mg, 2.54 for Ga, 2.49 for Al and −1.76 for Se. A line's dipole needn't follow from the mean Born charges, since their principal values run from −2.39 to −1.06 for Se."]}, "run_times": {"this_property": ["r²SCAN+rVV10 finite-difference Γ-point phonons with their ground state (7 atoms, 5×5×5 k-mesh): 96 s on 16 vCPUs (Intel Xeon).", "r²SCAN DFPT permittivity and Born charges with their ground state (7 atoms, 5×5×5 k-mesh, further k-points of its own for the field's response): 21 s on 16 vCPUs (Intel Xeon).", "Together these used 31 vCPU-minutes."]}}